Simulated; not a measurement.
{"formula": "CuHgSI", "space_group": "Pna2_1", "property": "Bader charges", "method": {"name": "r²SCAN+rVV10, with Bader's analysis of the density", "program": "our DFT code", "known_error": "In our tests on over 100 crystals, our DFT code's and VASP's mean charges of an element differed by 0.01 e in the median, and by about 0.3 e at most, in perchlorates, where our DFT code's match a calculation with all the electrons."}, "notes": ["A Bader charge is not an oxidation state: in a salt it's usually smaller, and in an alloy it also counts how the atoms share the space.", "Our own script averages the atoms' charges, and gives any maximum of the density on a bond between two like atoms of a non-metal or metalloid to those atoms.", "The values leave out spin–orbit coupling.", "The remaining notes are on the crystal's structure and ground state.", "r²SCAN binds monovalent Cu in halides too weakly against divalent Cu and the metal, by 0.3 to 0.5 eV for each Cu atom in our tests against measurement. So it makes the real CuCl, CuBr and CuI unstable, and halides with less Cu too stable.", "r²SCAN+rVV10 puts Cu's and Ag's filled d levels too high, so such a compound's gap is typically 0.6 to 1.1 eV too narrow, and can close."], "values": {"mean_charges_e": {"Cu": 0.48, "Hg": 0.52, "S": -0.57, "I": -0.43}, "mean_basin_volumes_Å3": {"Cu": 14.8, "Hg": 25.6, "S": 22.8, "I": 40.0}}, "structure": {"cell": {"a": 7.086, "b": 8.372, "c": 6.96}, "sites": [["Cu", "4a", 0.0757, 0.1402, 0], ["Hg", "4a", 0.0266, 0.5386, 0.1155], ["S", "4a", 0.1187, 0.6598, 0.4136], ["I", "4a", 0.086, 0.1259, 0.3849]], "relaxed_in": "r²SCAN+rVV10", "starting_structure": "a measured one from the Crystallography Open Database"}, "ground_state": {"method": "r²SCAN+rVV10", "program": "our DFT code", "energy_above_hull_meV_per_atom": 19, "magnetic_order": "none"}, "run_times": {"this_property": ["Our DFT code, r²SCAN+rVV10 single point with Bader charges (16 atoms, 96 k-points): 24 s on 16 vCPUs (AMD EPYC)."]}}